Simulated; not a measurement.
{"formula": "NaTlZn2F6", "space_group": "P4/mmm", "property": "relaxed structure and formation energy", "method": {"name": "r²SCAN", "program": "our DFT code", "known_error": "On oxides and halides in our tests, it missed measured formation enthalpies by 0.07 eV per atom and volumes by 1% on average. Its competing phases and elements may have used any of our builds. Put on one zero, their energies agreed within 0.13 meV per atom in nine of ten, but about one magnetic run in fifty ended in another state."}, "notes": ["A learned potential took the relaxation's first steps, and DFT finished it. No distortion of lower symmetry was looked for, except any that an order of spins or orbitals brings, so the crystal may be unstable against one.", "The values with spin–orbit coupling rest on a further run, with no atom moved. All the others leave it out. In our tests on six compounds, our DFT code and VASP differed by 0.01 eV per atom on average in the coupling's effect on the formation energy.", "The hull is built from a list of measured and predicted phases of these elements, in the same method. Most of those were relaxed by a learned potential and then loosely by DFT, which in a few left the potential's cell as it was.", "Without spin–orbit coupling, which lowers free atoms of Tl, Pb, Bi and Po, the cohesive energy is too high.", "A label such as F1 counts that element's sites, in the structure's order.", "The formation energy is relative to bcc Na, hcp Tl, hcp Zn and F₂ molecules.", "Our list of phases has no other structure of this formula, so none was compared.", "Without spin–orbit coupling, the gap in r²SCAN of a halide of Tl or Pb is typically about 10% too narrow."], "structure": {"cell": {"a": 4.047, "c": 8.088}, "sites": [["Na", "1a", 0, 0, 0], ["Tl", "1b", 0, 0, 0.5], ["Zn", "2h", 0.5, 0.5, 0.2445], ["F", "1c", 0.5, 0.5, 0], ["F", "1d", 0.5, 0.5, 0.5], ["F", "4i", 0, 0.5, 0.2341]], "relaxed_in": "r²SCAN", "before_relaxation": {"source": "a calculated one, made by putting other elements into a structure from the Materials Project or the Crystallography Open Database and relaxing it with the learned potential PET-OMat", "space_group": "P4/mmm", "cell": {"a": 4.128, "c": 8.243}, "sites": [["Na", "1a", 0, 0, 0], ["Tl", "1b", 0, 0, 0.5], ["Zn", "2h", 0.5, 0.5, 0.2441], ["F", "1c", 0.5, 0.5, 0], ["F", "1d", 0.5, 0.5, 0.5], ["F", "4i", 0, 0.5, 0.234]]}}, "values": {"formation_energy_eV_per_atom": -2.523, "energy_above_hull_meV_per_atom": 36, "cohesive_energy_eV_per_atom": 3.66, "band_gap_eV": 4.45, "gap_is_direct": false, "least_direct_gap_eV": 4.86, "density_g_per_cm3": 5.92, "volume_Å3_per_atom": 13.25, "magnetic_order": "none", "formation_energy_with_spin_orbit_eV_per_atom": -2.503, "band_gap_with_spin_orbit_eV": 4.37, "least_direct_gap_with_spin_orbit_eV": 4.62, "dimensions_of_bonding": 3, "is_polar": false, "nearest_neighbours_Å": {"Zn–F": 1.98, "Na–F": 2.77, "Tl–F": 2.86}, "neighbours": {"Na": "12 F (8 at 2.77 and 4 at 2.86 Å) [NaF₁₂ cuboctahedron]", "Tl": "12 F (4 at 2.86 and 8 at 2.95 Å) [TlF₁₂ cuboctahedron]", "Zn": "6 F (1 at 1.98, 4 at 2.03 and 1 at 2.07 Å) [ZnF₆ octahedron]", "F1": "2 Zn at 1.98 Å (180° apart) and 4 Na at 2.86 Å", "F2": "2 Zn at 2.07 Å (180° apart) and 4 Tl at 2.86 Å", "F3": "2 Zn at 2.03 Å (175° apart), 2 Na at 2.77 Å and 2 Tl at 2.95 Å"}, "shortest_distances_of_other_pairs_Å": {"Na–Zn": 3.48, "Tl–Zn": 3.53, "Zn–Zn": 3.96}, "lowest_mixture_of_other_formulas": [{"formula": "NaZnF3", "space_group": "Pnma", "share_of_atoms": 0.5, "formation_energy_eV_per_atom": -2.77, "structure_is_from": "the Materials Project"}, {"formula": "TlZnF3", "space_group": "Pm-3m", "share_of_atoms": 0.5, "formation_energy_eV_per_atom": -2.348, "structure_is_from": "the Materials Project"}], "energy_above_that_mixture_meV_per_atom": 36}, "notes_on_the_results": {"notes": ["Through its 12 F, Na shares faces with 4 Na, 2 Tl and 8 Zn, and corners with 4 Na and 8 Tl. Through its 12 F, Tl shares faces with 2 Na, 4 Tl and 8 Zn, and corners with 8 Na and 4 Tl. Through its 6 F, Zn shares faces with 4 Na and 4 Tl, and corners with 6 Zn (Zn–F–Zn 175 to 180°).", "No moments survive from a start with parallel spins.", "The band gap is indirect, from R to Z. The least direct gap lies at X."]}, "run_times": {"relaxation_and_ground_state": ["Our DFT code, r²SCAN single point, 2 runs (10 atoms): 9 s (75 k-points) and 15 s (64 k-points, spin-polarised) on 4 vCPUs (Intel Xeon).", "Our DFT code, r²SCAN relaxation, 2 runs (10 atoms): 16 s (64 k-points, 5 steps) and 18 s (294 k-points, 2 steps) on 4 vCPUs (Intel Xeon).", "Our DFT code, r²SCAN single point with band energies, 2 runs (10 atoms, 64 k-points): 8 s (bands at 24 k-points) and 18 s (bands at 65 k-points) on 4 vCPUs (Intel Xeon).", "Our DFT code, r²SCAN+SOC single point with band energies (10 atoms, 75 k-points, bands at 11 k-points): 16 s on 4 vCPUs (Intel Xeon).", "Together these used 6.7 vCPU-minutes."]}}